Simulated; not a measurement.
{"formula": "O", "space_group": "Fmmm", "property": "relaxed structure and formation energy", "method": {"name": "r²SCAN+rVV10", "program": "dft", "known_error": "On crystals of molecules or chains in our tests, it missed measured formation enthalpies by 0.07 eV per atom and volumes by 3% on average. Its competing phases and elements may have used any of our builds. Put on one zero, their energies agreed within 0.13 meV per atom in nine of ten, but about one magnetic run in fifty ended in another state."}, "notes": ["DFT took every step of the relaxation. No distortion of lower symmetry was looked for, except any that an order of spins or orbitals brings, so the crystal may be unstable against one.", "The hull is built from a list of measured and predicted phases of these elements, in the same method. Most of those were relaxed by a learned potential and then loosely by DFT, which in a few left the potential's cell as it was.", "Its gap is called direct or indirect in the zone of the magnetic cell, which is twice as large as the crystal's primitive cell and folds its bands.", "Where the moments lie on non-metals, the gap in r²SCAN+rVV10 can be far narrower than a hybrid functional's.", "r²SCAN+rVV10 can choose the wrong magnetic order, or give one to a crystal that really has none."], "caution": "Some of these results are doubtful; see the notes after them.", "structure": {"cell": {"a": 3.349, "b": 4.435, "c": 7.37}, "sites": [["O", "8i", 0, 0, 0.0818]], "relaxed_in": "r²SCAN+rVV10", "before_relaxation": {"source": "a calculated one from the Materials Project", "space_group": "R-3m", "cell": {"a": 3.35, "c": 11.196}, "sites": [["O", "6c", 0, 0, 0.0546]]}}, "values": {"formation_energy_eV_per_atom": -0.089, "energy_above_hull_meV_per_atom": 0, "cohesive_energy_eV_per_atom": 2.94, "band_gap_eV": 2.5, "gap_is_direct": false, "least_direct_gap_eV": 2.53, "density_g_per_cm3": 1.94, "volume_Å3_per_atom": 13.69, "magnetic_order": "antiferromagnetic", "kind_of_order_is_decided_in_this_method": true, "net_moment_μB_per_formula_unit": 0.0, "dimensions_of_bonding": 0, "is_polar": false, "nearest_neighbours_Å": {"O–O": 1.21}, "neighbours": {"O": "1 O at 1.21 Å"}}, "measured": ["Measured on O2 (solid): cohesive energy 2.603 eV per atom.", "Measured on O (solid): cohesive energy 2.6 eV per atom.", "Measured on O (cubic, Pm-3n): cohesive energy 2.6 eV per atom.", "Measured on O2 (γ, Pm-3n): density 1.34 g/cm³ (crystallographic).", "Measured on O2 (solid): density 1.36 g/cm³.", "Measured on O2 (solid, Pm-3n): density 1.3587 g/cm³ (54.361 K, solid at triple point)."], "notes_on_the_results": {"notes": ["The crystal's relaxation began in space group R-3m with 2 atoms in the primitive cell, and didn't keep that symmetry.", "The strongest bonds, judged by their lengths, form separate O₂ groups, and the shortest contact between those is O–O at 2.78 Å.", "Started from a learned potential's guess instead, DFT relaxes the crystal into another form, which isn't clearly lower.", "The formation energy is relative to O₂ molecules.", "Another structure of this formula, one from the Materials Project in space group C2/m, lies 21 meV per atom above the crystal."]}, "run_times": {"relaxation_and_ground_state": ["r²SCAN+rVV10 single point, 22 runs: from 5 s (2 atoms, 196 k-points, light settings) to 11 s (4 atoms, 350 k-points, spin-polarised, light settings) on 4 vCPUs (Intel Xeon), summing to 2.8 min.", "r²SCAN+rVV10 relaxation, 5 runs: from 13 s to 45 s (both of those: 2 atoms, 4,000 k-points, spin-polarised, 9 steps) on 16 vCPUs (Intel Xeon), summing to 1.7 min.", "r²SCAN+rVV10 relaxation, 10 runs: from 8 s (4 atoms, 150 k-points, spin-polarised, 2 steps) to 41 s (4 atoms, 150 k-points, spin-polarised, 18 steps) on 4 vCPUs (Intel Xeon), summing to 3.8 min.", "r²SCAN+rVV10 single point with band energies (4 atoms, 686 k-points, bands at 295 k-points, spin-polarised): 14 s on 16 vCPUs (Intel Xeon).", "r²SCAN+rVV10 single point with band energies (4 atoms, 686 k-points, bands at 22 k-points, spin-polarised): 12 s on 4 vCPUs (Intel Xeon).", "Together these used 58 vCPU-minutes."]}}